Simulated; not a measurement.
{"formula": "KRh2P2", "space_group": "I4/mmm", "property": "surface energy and work function", "of": {"face": "(1 0 1)", "termination": "half a plane of K, with Rh at 0.93 Å beneath it as cut"}, "method": {"name": "r²SCAN on a slab", "program": "dft", "known_error": "In our r²SCAN tests, work functions were 0.2 eV too low on average and up to 0.7 (37 faces of 16 crystals), and five elements' mean surface energies within 21% of measurement; compounds' are untested."}, "notes": ["The surface stress is rough: in our test on one face of a metal, it went from 0.8 to 1.9 N/m with the mesh and the thickness.", "The cut leaves half of one plane on each side, and a face that ends in a whole plane can have very different values.", "The cut breaks 14.9 K–P (3.42 Å), 7.5 Rh–P (2.33 Å) and 7.5 Rh–Rh (2.76 Å) bonds per nm², for the two new faces together.", "The slab is bare and stoichiometric. A learned potential (PET-OMat) chose its cut and starting positions, from which r²SCAN relaxed it. A reconstruction may have been missed, and no other thickness was tried."], "caution": "Some of these results are doubtful; see the notes after them.", "structure": {"cell": {"a": 3.902, "c": 13.153}, "sites": [["K", "2a", 0, 0, 0], ["Rh", "4d", 0, 0.5, 0.25], ["P", "4e", 0, 0, 0.3463]], "relaxed_in": "r²SCAN", "starting_structure": "a measured one from the Crystallography Open Database", "slab": {"atoms": 40, "thickness_A": 15.0, "surface_cell": {"a": 7.13, "b": 7.8, "gamma": 74.1}}}, "values": {"surface_energy_J_per_m2": 0.97, "work_function_eV": 3.27, "tensile_surface_stress_averaged_over_directions_N_per_m": -0.1, "outer_atoms_move_out_from_slab_middle_A": {"K": 0.01}}, "ground_state": {"method": "r²SCAN", "program": "dft", "energy_above_hull_meV_per_atom": 0, "magnetic_order": "none"}, "notes_on_the_results": {"notes": ["Those differ slightly, which adds to the error of any difference between the runs, and can by itself fail a check.", "Another cut of this face gives 1.03 J/m²."]}, "run_times": {"this_property": ["The learned potential PET-OMat, first guess at the structure, which DFT may not use (5 atoms): 8 s on 4 vCPUs (AMD EPYC).", "The learned potential PET-OMat, screening and relaxations of candidate slabs, 3 runs (at most 112 atoms): from 27 s (1 face) to 2.0 min (12 faces) on 16 vCPUs (AMD EPYC), summing to 3.3 min.", "r²SCAN relaxation in a fixed cell, 4 runs (cell with vacuum): from 17 s (20 atoms, 49 k-points, 4 steps) to 86 s (40 atoms, 30 k-points, 9 steps) on 16 vCPUs (AMD EPYC), summing to 3.1 min.", "r²SCAN single point (20 atoms, 100 k-points, cell with vacuum): 19 s on 16 vCPUs (AMD EPYC).", "r²SCAN single point, 5 runs: from 15 s (10 atoms, 10×10×10 k-mesh) to 72 s (40 atoms, 56 k-points, cell with vacuum) on 16 vCPUs (AMD EPYC), summing to 3.2 min.", "r²SCAN single point, 2 runs (5 atoms): 57 s (1,932 k-points) and 59 s (2,016 k-points) on 4 vCPUs (AMD EPYC).", "Together these used 2.8 vCPU-hours.", "These runs were for 4 cuts of its faces together."]}}